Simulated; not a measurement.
{"formula": "LaNi2Al3", "space_group": "Cmcm", "property": "surface energy and work function", "of": {"face": "(1 1 0)", "terminations": ["Al, with Al at 0.29 Å beneath it as cut", "La, with 2 Ni at 0.94 Å beneath it as cut"]}, "method": {"name": "r²SCAN on a slab", "program": "dft", "known_error": "In our r²SCAN tests, work functions were 0.2 eV too low on average and up to 0.7 (37 faces of 16 crystals), and five elements' mean surface energies within 21% of measurement; compounds' are untested."}, "notes": ["The slab has no spin, so any moment that Ni would take up at the face is left out.", "The surface stress is rough: in our test on one face of a metal, it went from 0.8 to 1.9 N/m with the mesh and the thickness.", "The cut breaks 18.3 La–Al (3.23 to 3.54 Å), 12.2 La–Ni (3.53 Å), 12.2 Ni–Al (2.39 to 2.50 Å), 6.1 La–La (3.45 Å) and 3.1 Al–Al (2.63 Å) bonds per nm², for the two new faces together.", "The slab's two sides differ, so its energy and stress are their means, and any pair of numbers is in the order of the terminations.", "The slab is bare and stoichiometric. A learned potential (PET-OMat) chose its cut and starting positions, from which r²SCAN relaxed it, with its middle held. A reconstruction may have been missed, and no other thickness was tried."], "caution": "The crystal's structure or ground state is in some doubt; see the notes after the results.", "structure": {"cell": {"a": 10.213, "b": 7.765, "c": 5.098}, "sites": [["La", "4c", 0, 0.1499, 0.25], ["Ni", "8e", 0.3014, 0, 0], ["Al", "4c", 0, 0.5623, 0.25], ["Al", "8g", 0.1993, 0.7772, 0.25]], "relaxed_in": "r²SCAN", "starting_structure": "a measured one from the Crystallography Open Database", "slab": {"atoms": 24, "thickness_A": 12.4, "surface_cell": {"a": 5.1, "b": 6.41, "gamma": 90.0}}}, "values": {"mean_surface_energy_J_per_m2": 1.55, "work_function_eV": [3.79, 2.28], "mean_tensile_surface_stress_averaged_over_directions_N_per_m": 0.9, "outer_atoms_move_out_from_slab_middle_A": [{"Al": -0.14}, {"La": -0.12}]}, "ground_state": {"method": "r²SCAN", "program": "dft", "energy_above_hull_meV_per_atom": 0, "magnetic_order": "none"}, "notes_on_the_results": {"notes": ["Another cut of this face gives 1.56 J/m², as the mean of its two sides.", "Another cut of this face gives 1.61 J/m².", "The remaining notes are on the crystal's structure and ground state.", "Learned potentials relaxed some other structures of this formula and put them higher, and DFT didn't calculate them, so one may still be lower."]}, "run_times": {"this_property": ["The learned potential PET-OMat, first guess at the structure, which DFT may not use (12 atoms): 8 s on 4 vCPUs (AMD EPYC).", "The learned potential PET-OMat, screening and relaxations of candidate slabs, 3 runs (at most 112 atoms): from 76 s (1 face) to 5.3 min (14 faces) on 16 vCPUs (AMD EPYC), summing to 8.0 min.", "r²SCAN relaxation in a fixed cell, 6 runs (cell with vacuum, 5 steps): from 28 s (24 atoms, 48 k-points) to 82 s (48 atoms, 24 k-points) on 16 vCPUs (AMD EPYC), summing to 4.9 min.", "r²SCAN single point, 10 runs: from 20 s (24 atoms, 99 k-points, cell with vacuum) to 92 s (48 atoms, 55 k-points, cell with vacuum) on 16 vCPUs (AMD EPYC), summing to 6.4 min.", "Together these used 5.1 vCPU-hours.", "These runs were for 6 cuts of its faces together."]}}